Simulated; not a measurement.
{"formula": "ZrPd3Si3", "space_group": "Cmcm", "property": "relaxed structure and formation energy", "method": {"name": "r²SCAN", "program": "dft", "known_error": "On alloys and other crystals with few anions or none in our tests, it missed measured formation enthalpies by 0.05 eV per atom and volumes by 1.5% on average. Its competing phases and elements may have used one too. Put on one zero, their energies agreed within 0.13 meV per atom in nine of ten, but about one magnetic run in fifty ended in another state."}, "notes": ["A learned potential took the relaxation's first steps, and DFT finished it. No distortion of lower symmetry was looked for, except any that an order of spins or orbitals brings, so the crystal may be unstable against one.", "The hull is built from a list of measured and predicted phases of these elements, in the same method. Most of those were relaxed by a learned potential and then loosely by DFT, which in a few left the potential's cell as it was.", "In our tests the cohesive energies of 22 transition metals missed by 0.4 eV per atom on average, and a compound carries its elements' errors in proportion.", "The states at the Fermi level are averaged over about 0.1 eV.", "A label such as Pd1 counts that element's sites, in the structure's order.", "Our list of phases has no other structure of this formula, so none was compared."], "values": {"formation_energy_eV_per_atom": -0.733, "energy_above_hull_meV_per_atom": 6, "cohesive_energy_eV_per_atom": 5.3, "band_gap_eV": 0.0, "states_at_fermi_level_per_eV_per_atom": 0.26, "unenhanced_sommerfeld_coefficient_mJ_per_K2_per_mol_of_atoms": 0.6, "density_g_per_cm3": 7.79, "volume_Å3_per_atom": 15.06, "magnetic_order": "none", "dimensions_of_bonding": 3, "is_polar": false, "nearest_neighbours_Å": {"Si–Si": 2.34, "Pd–Si": 2.4, "Zr–Si": 2.79}, "neighbours": {"Zr": "8 Si (4 at 2.79 and 4 at 2.93 Å), 6 Pd (2 at 3.02, 2 at 3.23 and 2 at 3.37 Å) and 2 Zr at 3.56 Å", "Pd1": "4 Si (2 at 2.40 and 2 at 2.48 Å), 6 Pd (4 at 2.88 and 2 at 2.92 Å) and 2 Zr at 3.02 Å [distorted cuboctahedron]", "Pd2": "5 Si (2 at 2.49, 1 at 2.53 and 2 at 2.55 Å), 6 Pd at 2.79 to 3.09 Å and 2 Zr at 3.23 and 3.37 Å", "Si1": "8 Pd (2 at 2.48, 2 at 2.53 and 4 at 2.55 Å)", "Si2": "1 Si at 2.34 Å, 3 Pd (1 at 2.40 and 2 at 2.49 Å) and 4 Zr (2 at 2.79 and 2 at 2.93 Å)"}, "lowest_mixture_of_other_formulas": [{"formula": "Pd2Si", "space_group": "P-62m", "share_of_atoms": 0.429, "formation_energy_eV_per_atom": -0.683, "structure_is_from": "the Materials Project"}, {"formula": "ZrPdSi", "space_group": "Pnma", "share_of_atoms": 0.429, "formation_energy_eV_per_atom": -1.042, "structure_is_from": "the Materials Project"}, {"formula": "Si", "share_of_atoms": 0.143}], "energy_above_that_mixture_meV_per_atom": 6}, "measured": ["Measured at 295 K: a = 3.813 Å, b = 15.551 Å and c = 7.039 Å (Wang and Mar, Chemistry of Materials, 1999; COD 4001641). The relaxed volume is 1.1% larger. In the measured cell, the relaxed fractional coordinates put every atom within 0.03 Å of its measured place.", "Measured: volume 14.91 Å³/atom (295 K, diffraction)."], "structure": {"cell": {"a": 3.808, "b": 15.619, "c": 7.091}, "sites": [["Zr", "4c", 0, 0.0101, 0.25], ["Pd", "4c", 0, 0.66, 0.25], ["Pd", "8f", 0, 0.1761, 0.5531], ["Si", "4c", 0, 0.2618, 0.25], ["Si", "8f", 0, 0.4262, 0.0302]], "relaxed_in": "r²SCAN", "before_relaxation": {"source": "a measured one from the Crystallography Open Database", "space_group": "Cmcm", "cell": {"a": 3.813, "b": 15.551, "c": 7.039}, "sites": [["Zr", "4c", 0, 0.0117, 0.25], ["Pd", "4c", 0, 0.6605, 0.25], ["Pd", "8f", 0, 0.1755, 0.5529], ["Si", "4c", 0, 0.262, 0.25], ["Si", "8f", 0, 0.426, 0.0325]]}}, "notes_on_the_results": {"notes": ["The formation energy is relative to ω-Zr (lower in r²SCAN than its usual form), fcc Pd (ferromagnetic in r²SCAN, unlike the real metal; the moments lower it by about 10 meV per atom) and diamond Si.", "The relaxed crystal is itself among the listed phases, one from the Materials Project, and the Materials Project or the COD lists a sample in its space group.", "No lower state came from starting with parallel or opposed spins.", "Its electrons could fill whole bands, but these overlap the next by at least 1.75 eV."]}, "run_times": {"relaxation_and_ground_state": ["r²SCAN single point, 7 runs (14 atoms): from 11 s (192 k-points, light settings) to 24 s (160 k-points, spin-polarised, light settings) on 4 vCPUs (AMD EPYC), summing to 1.9 min.", "r²SCAN single point, 5 runs: from 12 s (14 atoms, 525 k-points) to 27 s (28 atoms, 96 k-points, spin-polarised, light settings) on 16 vCPUs (AMD EPYC), summing to 92 s.", "r²SCAN relaxation, 2 runs (14 atoms): 15 s (200 k-points, 7 steps) and 22 s (525 k-points, 5 steps) on 16 vCPUs (AMD EPYC).", "r²SCAN single point with band energies (14 atoms, 240 k-points, bands at 217 k-points): 18 s on 16 vCPUs (AMD EPYC).", "Together these used 47 vCPU-minutes."]}}